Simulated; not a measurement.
{"formula": "CuNb2S4", "space_group": "P3m1", "property": "one free layer's structure and bands, and the energy to peel it off the crystal", "method": {"name": "r²SCAN+rVV10", "program": "dft", "known_error": "In our tests its exfoliation energies lay within the wide scatter of measurements for three crystals and 35% under the one measurement for a fourth, and of gapless layers only graphene has been compared, whose work function it put 0.3 eV too low."}, "notes": ["The layer is polar, so its work functions are for its lower face and then its upper one, by the heights in its structure.", "The layer's values leave out spin–orbit coupling.", "The shortest contact between the crystal's layers is S–S.", "The layer was relaxed with about 14 Å of vacuum between its images, keeping its symmetry, and wasn't tested for distortions or unstable vibrations. Its cell is converged to about 0.3% by its stress, with any steps made between relaxations in fixed cells.", "The space group and the ground state are the bulk crystal's, as are the sizes of the errors in the later notes, though their warnings about the method hold for the layer too."], "caution": "Some of these results are doubtful; see the notes after them.", "structure": {"free_layer": {"layer_group_in_its_standard_setting": "p3m1", "cell": {"a": 3.367, "b": 3.367, "gamma": 120.0}, "columns": ["element", "x", "y", "height_Å"], "atoms": [["Cu", 0.3333, 0.6667, 0.438], ["Nb", 0.0, 0.0, -3.301], ["Nb", 0.3333, 0.6667, 3.29], ["S", 0.3333, 0.6667, -4.808], ["S", 0.3333, 0.6667, -1.743], ["S", 0.0, 0.0, 1.684], ["S", 0.0, 0.0, 4.808]], "relaxed_in": "r²SCAN+rVV10"}, "bulk_crystal": {"cell": {"a": 3.367, "c": 12.651}, "sites": [["Cu", "1a", 0, 0, 0], ["Nb", "1a", 0, 0, 0.2254], ["Nb", "1b", "1/3", "2/3", 0.7044], ["S", "1a", 0, 0, 0.5852], ["S", "1a", 0, 0, 0.8277], ["S", "1b", "1/3", "2/3", 0.0985], ["S", "1b", "1/3", "2/3", 0.3455]], "relaxed_in": "r²SCAN+rVV10", "starting_structure": "a calculated one from the Materials Project"}}, "values": {"exfoliation_energy_meV_per_Å2": 24.6, "exfoliation_energy_meV_per_atom": 35, "exfoliation_energy_from_a_better_stacking_meV_per_Å2": 26.7, "layer_band_gap_eV": 0.0, "layer_states_at_fermi_level_per_eV_per_atom": 0.34, "layer_work_function_eV": [6.02, 6.11], "layer_step_in_vacuum_level_eV": 0.09, "layer_magnetic_order": "none", "layer_thickness_between_outermost_nuclei_Å": 9.62, "layer_strain_when_freed_percent": 0.0, "layer_spacing_in_the_crystal_Å": 12.65, "shortest_contact_between_layers_Å": 3.6}, "ground_state": {"method": "r²SCAN+rVV10", "program": "dft", "energy_above_hull_meV_per_atom": 33, "magnetic_order": "ferromagnetic", "kind_of_order_is_decided_in_this_method": false}, "notes_on_the_results": {"notes": ["By an estimate from runs of rigid layers, the crystal would gain 2.1 meV/Å² by sliding its layers to another stacking.", "The crystal's moments died in the free layer, and its values are without them. A run can lose moments even where they would lower its energy, so the layer may still be magnetic.", "The remaining notes are on the crystal's structure and ground state.", "The crystal lies 33 meV per atom above another structure of this formula, one from our own calculations in space group Cm.", "The magnetic order is undecided, since the lowest states are too close to rank with confidence. DFT often gives a metal weak moments that the real one lacks, so this one's may not be real."]}, "run_times": {"this_property": ["r²SCAN+rVV10 single point, 14 runs (7 atoms, spin-polarised): from 16 s (289 k-points, cell with vacuum) to 2.6 min (1,734 k-points) on 16 vCPUs (AMD EPYC), summing to 12 min.", "r²SCAN+rVV10 single point (7 atoms, 289 k-points, cell with vacuum): 17 s on 4 vCPUs (AMD EPYC).", "r²SCAN+rVV10 relaxation in a fixed cell, 2 runs (7 atoms, 289 k-points, cell with vacuum): 11 s (3 steps) and 12 s (4 steps) on 16 vCPUs (AMD EPYC).", "r²SCAN+rVV10 single point with band energies (7 atoms, 289 k-points, bands at 133 k-points, cell with vacuum): 13 s on 16 vCPUs (AMD EPYC).", "Together these used 3.5 vCPU-hours."]}}